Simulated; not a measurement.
{"material": "amorphous SiO₂/largely crystalline HfO₂ with an oxide layer of 75% Ti and 25% Ta", "family": "dipole layers between amorphous silica and largely crystalline hafnia", "design": {"dopant": "Ti", "codopant": "Ta", "share": 25}, "added_cations_1e14_per_cm2": {"Ta": 1.81, "Ti": 5.44}, "method": "Learned potentials made this structure. NEP89 quenched the two films, and PET-MAD relaxed them, and then, with every mass set to 25 u, melted the middle of the stack at 5000 K, held it at 3200 K for 4.5 ps, cooled it to 1400 K in 9 ps and then to 100 K, and relaxed it. r²SCAN at 500 eV (PAW, Γ point, dipole correction) then relaxed it for up to 12 steps, towards 0.12 eV/Å. Atoms tagged 0 stayed where the potentials put them, and those tagged 2 moved as one body. The undoped stacks' and crystalline oxides' values were calculated beforehand in the DFT code, with the same PAW files. A threshold shift is the vacuum step of a blank, which is the same stack with a layer of HfO₂, less this stack's.", "check_against_measurements": "This method missed its check: for six elements, differences between mean shifts were 0.32 V off, where 0.25 was allowed and predicting no change gives 0.44. That supports a large change's direction, and not its size. The other quantities are unchecked. Measured with Ti alone, in other stacks: about +0.25 V for 1 nm of its oxide (Maeng et al., Applied Physics Letters 96, 082905, 2010).", "limits": "There is no silicon channel, gate metal or fixed charge, and the layer was put at the interface by hand. The potentials have no explicit long-range electrostatics. PET-MAD's energies favour large dipoles more than r²SCAN's do, so it probably exaggerates differences between layers. The slab's free faces can set its gap. The melt's height is fixed by an assumed volume for each oxide, which the added thickness mostly repeats.", "note": "This is one small glass. Its step scatters from glass to glass by 0.6 to 1.2 V, depending on the layer, so only the mean of many is a prediction. A state's shares are as the DFT code divides it among the atoms, and another division would give other shares.", "zero_of_the_shifts": "The blank only adds HfO₂ to HfO₂, which should shift nothing, yet its vacuum step lies 0.26 ± 0.05 V from that of the stack with no layer, for an unknown cause. So the zero of these shifts is unsure by about that much, and those from the blank were mostly more negative than the measured ones.", "threshold_shift_of_all_cells_V": {"mean": -0.002, "standard_error": 0.066, "cells": 128, "mean_from_the_stack_with_no_layer": 0.263}, "r2SCAN": {"vacuum_step_hafnia_less_silica_eV": -1.876, "slab_gap_eV": 3.168, "highest_filled_state_shares": {"O": 0.95, "Si": 0.0, "Hf": 0.05, "Ta": 0.0, "Ti": 0.0}, "lowest_empty_state_shares": {"O": 0.18, "Si": 0.0, "Hf": 0.01, "Ta": 0.0, "Ti": 0.8}, "threshold_shift_V": 1.108, "largest_force_left_eV_per_angstrom": 0.049, "dopants": {"Ta": {"effective_coordination_number": 5.81, "oxygen_bond_angstrom": 1.979, "share_of_its_oxygens_on_Si": 0.08, "share_of_its_oxygens_on_Hf": 0.67}, "Ti": {"effective_coordination_number": 4.2, "oxygen_bond_angstrom": 1.859, "share_of_its_oxygens_on_Si": 0.27, "share_of_its_oxygens_on_Hf": 0.5}}, "Si_O_Si_bridges": 44, "oxygens_on_one_Si": 8, "O_O_bonds": 0}, "structure_from_the_learned_potentials": {"cell_angstrom": [10.5, 10.5, 29.0], "elements": "O Si Si O O Si Si O O Si O O O O O O Si Si O O O O O Si O O O O O Si O O Si Si Si O O O O O Si O Si O O Si O Si O O O O O O Si Si Si O Si O Si O O O O O Si Si Si O O O O O Hf O O O O O Hf O Hf O Hf O O O O Hf O O O O O Hf O Hf Hf O Hf O O Hf Hf O O O O Hf O O Hf O O Hf Hf O Hf Hf O Hf Hf O O O Hf O O O O Hf O Hf O O Hf Hf O O O O O O O O O O O Ta O O Ti Ti Ti O O O O O O Ta Ti O Ti O O O Ti", "tags": "1000100101101101111100110000111110100111001011001001100111001011001001112222122121212212112222211222212112121122122112121111112121122112221111111111111111111111111111111", "positions_angstrom": [[1.49, 2.996, 11.143], [0.858, 0.258, 6.549], [0.683, 7.931, 6.201], [0.767, 7.976, 7.831], [6.347, 2.942, 11.951], [5.648, 7.048, 6.456], [1.409, 3.101, 6.614], [3.956, 6.917, 13.185], [6.904, 7.275, 5.404], [3.669, 2.338, 14.34], [10.437, 10.441, 11.664], [8.52, 2.298, 8.077], [6.293, 7.353, 14.685], [9.984, 10.196, 14.43], [2.857, 6.079, 7.921], [2.469, 10.07, 12.509], [0.407, 6.506, 12.587], [6.086, 1.454, 12.575], [9.826, 6.274, 11.417], [1.723, 8.976, 10.268], [10.346, 3.455, 6.356], [1.143, 9.414, 5.667], [2.782, 3.426, 13.539], [9.157, 10.378, 10.634], [4.306, 6.373, 5.8], [8.108, 4.556, 6.855], [7.948, 8.412, 7.488], [8.141, 2.042, 5.604], [8.026, 9.392, 11.296], [8.116, 2.793, 9.557], [9.134, 3.81, 10.336], [1.278, 5.198, 9.672], [4.559, 6.843, 11.693], [8.178, 8.204, 5.867], [6.424, 9.37, 11.011], [1.36, 10.481, 8.072], [1.685, 6.778, 5.673], [4.62, 1.57, 13.275], [6.234, 9.446, 9.426], [10.325, 6.269, 14.137], [8.206, 0.493, 6.157], [6.148, 6.028, 7.604], [6.247, 4.514, 12.417], [6.993, 0.261, 7.252], [1.556, 5.374, 12.416], [1.208, 9.413, 11.767], [1.627, 2.932, 8.201], [8.802, 3.104, 6.68], [9.842, 9.613, 9.371], [5.395, 8.51, 7.185], [6.852, 3.969, 9.106], [8.37, 1.33, 10.351], [3.482, 6.835, 10.448], [9.749, 0.4, 6.671], [2.838, 5.842, 6.327], [1.857, 3.644, 9.67], [8.694, 5.344, 10.751], [5.251, 5.39, 11.511], [6.639, 9.308, 7.92], [1.596, 1.596, 5.981], [1.475, 3.756, 12.616], [2.412, 4.269, 6.041], [5.634, 8.065, 11.523], [5.81, 0.26, 11.544], [9.667, 7.594, 5.678], [8.064, 9.692, 5.162], [2.853, 5.714, 9.476], [0.899, 9.18, 8.922], [7.376, 5.182, 8.172], [8.228, 6.026, 9.325], [5.702, 4.623, 13.972], [3.426, 4.173, 9.695], [4.562, 6.563, 22.026], [4.232, 8.313, 23.837], [3.084, 10.063, 23.411], [7.041, 4.813, 23.791], [10.49, 4.908, 16.308], [9.485, 8.316, 23.834], [7.084, 10.066, 21.832], [10.383, 8.229, 16.39], [0.42, 1.313, 22.305], [2.05, 9.171, 15.247], [5.676, 4.812, 22.313], [0.984, 6.534, 18.017], [3.086, 3.063, 23.409], [1.789, 4.818, 23.787], [8.446, 1.327, 19.908], [7.09, 6.557, 21.83], [3.235, 4.802, 19.975], [7.362, 10.039, 19.678], [4.56, 3.063, 22.018], [4.558, 10.066, 22.027], [9.811, 6.567, 22.022], [1.787, 1.313, 23.777], [9.484, 4.818, 23.838], [2.098, 10.077, 19.656], [0.87, 10.116, 17.989], [8.34, 6.564, 23.414], [5.675, 1.315, 22.316], [9.482, 1.309, 23.833], [8.338, 3.064, 23.42], [2.554, 6.266, 15.574], [1.834, 3.067, 21.825], [2.166, 3.049, 19.716], [4.767, 4.828, 18.505], [7.09, 3.064, 21.833], [3.636, 3.05, 18.232], [9.81, 3.067, 22.029], [0.71, 1.222, 20.132], [9.941, 1.364, 18.443], [9.804, 10.063, 22.016], [7.043, 8.313, 23.783], [9.998, 4.728, 18.472], [1.834, 10.06, 21.824], [1.839, 6.563, 21.825], [7.385, 3.063, 19.66], [7.477, 6.525, 19.759], [4.229, 1.318, 23.837], [4.614, 6.29, 14.993], [3.086, 6.562, 23.412], [8.932, 6.534, 18.241], [4.702, 1.305, 18.499], [2.16, 6.529, 19.73], [3.639, 6.588, 18.313], [0.707, 4.894, 20.129], [5.867, 8.451, 20.181], [0.425, 4.817, 22.31], [0.803, 3.039, 18.282], [1.791, 8.315, 23.782], [5.336, 5.055, 16.499], [0.718, 8.311, 20.079], [8.338, 10.063, 23.413], [7.04, 1.318, 23.792], [9.924, 8.313, 18.494], [3.252, 8.328, 19.943], [4.231, 4.809, 23.832], [0.424, 8.317, 22.306], [5.672, 8.314, 22.313], [7.704, 5.153, 12.049], [5.924, 1.313, 20.086], [5.98, 4.748, 20.141], [8.516, 4.758, 19.964], [6.038, 9.921, 18.088], [2.666, 1.198, 14.925], [8.813, 3.098, 18.139], [0.103, 3.481, 13.489], [7.662, 9.674, 15.74], [8.863, 10.019, 18.269], [4.696, 7.984, 16.544], [8.395, 0.696, 15.091], [7.251, 1.95, 15.977], [7.406, 1.08, 13.465], [0.496, 9.925, 15.897], [3.164, 10.09, 14.18], [9.679, 4.562, 14.689], [0.874, 8.028, 12.539], [8.45, 8.299, 20.003], [3.623, 10.026, 18.198], [4.923, 9.739, 14.468], [8.017, 4.228, 15.086], [3.251, 1.278, 19.938], [4.705, 8.287, 18.564], [6.003, 8.834, 15.569], [4.656, 2.746, 15.539], [0.933, 6.581, 16.087], [9.905, 1.12, 16.36], [6.065, 6.724, 18.409], [6.105, 3.083, 18.034], [6.307, 3.552, 15.821]]}, "structure_after_r2SCAN": {"cell_angstrom": [10.5, 10.5, 29.0], "elements": "O Si Si O O Si Si O O Si O O O O O O Si Si O O O O O Si O O O O O Si O O Si Si Si O O O O O Si O Si O O Si O Si O O O O O O Si Si Si O Si O Si O O O O O Si Si Si O O O O O Hf O O O O O Hf O Hf O Hf O O O O Hf O O O O O Hf O Hf Hf O Hf O O Hf Hf O O O O Hf O O Hf O O Hf Hf O Hf Hf O Hf Hf O O O Hf O O O O Hf O Hf O O Hf Hf O O O O O O O O O O O Ta O O Ti Ti Ti O O O O O O Ta Ti O Ti O O O Ti", "tags": "1000100101101101111100110000111110100111001011001001100111001011001001112222122121212212112222211222212112121122122112121111112121122112221111111111111111111111111111111", "positions_angstrom": [[1.494, 3.011, 11.138], [0.858, 0.258, 6.549], [0.683, 7.931, 6.201], [0.767, 7.976, 7.831], [6.318, 2.996, 11.81], [5.648, 7.048, 6.456], [1.409, 3.101, 6.614], [3.921, 6.965, 13.091], [6.904, 7.275, 5.404], [3.636, 2.342, 14.292], [10.462, 10.491, 11.622], [8.52, 2.298, 8.077], [6.274, 7.352, 14.587], [9.997, 10.264, 14.262], [2.857, 6.079, 7.921], [2.492, 10.114, 12.434], [0.394, 6.55, 12.523], [6.049, 1.532, 12.474], [9.829, 6.319, 11.348], [1.721, 8.958, 10.258], [10.346, 3.455, 6.356], [1.143, 9.414, 5.667], [2.714, 3.457, 13.565], [9.162, 10.406, 10.62], [4.306, 6.373, 5.8], [8.108, 4.556, 6.855], [7.948, 8.412, 7.488], [8.141, 2.042, 5.604], [8.03, 9.442, 11.319], [8.113, 2.808, 9.55], [9.139, 3.827, 10.322], [1.279, 5.198, 9.661], [4.569, 6.897, 11.621], [8.178, 8.204, 5.867], [6.436, 9.417, 11.005], [1.36, 10.481, 8.072], [1.685, 6.778, 5.673], [4.593, 1.666, 13.18], [6.266, 9.455, 9.423], [10.244, 6.316, 14.041], [8.206, 0.493, 6.157], [6.148, 6.028, 7.604], [6.237, 4.549, 12.339], [6.993, 0.261, 7.252], [1.542, 5.41, 12.391], [1.212, 9.446, 11.733], [1.627, 2.932, 8.201], [8.802, 3.104, 6.68], [9.837, 9.612, 9.37], [5.395, 8.51, 7.185], [6.852, 3.969, 9.106], [8.365, 1.35, 10.342], [3.482, 6.871, 10.395], [9.749, 0.4, 6.671], [2.838, 5.842, 6.327], [1.864, 3.647, 9.663], [8.697, 5.36, 10.728], [5.31, 5.475, 11.414], [6.639, 9.308, 7.92], [1.596, 1.596, 5.981], [1.446, 3.793, 12.594], [2.412, 4.269, 6.041], [5.636, 8.123, 11.515], [5.783, 0.308, 11.481], [9.667, 7.594, 5.678], [8.064, 9.692, 5.162], [2.851, 5.72, 9.466], [0.899, 9.18, 8.922], [7.376, 5.182, 8.172], [8.212, 6.04, 9.317], [5.638, 4.61, 13.863], [3.428, 4.185, 9.704], [4.505, 6.613, 21.809], [4.175, 8.363, 23.62], [3.026, 10.113, 23.194], [6.984, 4.863, 23.573], [10.412, 4.949, 16.144], [9.428, 8.366, 23.617], [7.026, 10.116, 21.614], [10.332, 8.293, 16.198], [0.362, 1.363, 22.087], [2.046, 9.148, 15.118], [5.619, 4.862, 22.095], [0.896, 6.592, 17.833], [3.029, 3.113, 23.191], [1.731, 4.868, 23.57], [8.391, 1.375, 19.714], [7.032, 6.607, 21.612], [3.17, 4.861, 19.789], [7.297, 10.09, 19.446], [4.502, 3.113, 21.801], [4.501, 10.116, 21.809], [9.753, 6.617, 21.804], [1.73, 1.363, 23.56], [9.427, 4.868, 23.62], [2.045, 10.128, 19.446], [0.818, 10.16, 17.797], [8.282, 6.614, 23.197], [5.617, 1.365, 22.098], [9.425, 1.359, 23.615], [8.28, 3.114, 23.202], [2.473, 6.286, 15.422], [1.777, 3.117, 21.607], [2.108, 3.104, 19.507], [4.69, 4.897, 18.331], [7.032, 3.114, 21.616], [3.584, 3.11, 18.052], [9.753, 3.117, 21.812], [0.661, 1.277, 19.925], [9.885, 1.421, 18.25], [9.747, 10.113, 21.799], [6.986, 8.363, 23.566], [9.939, 4.787, 18.278], [1.777, 10.11, 21.606], [1.781, 6.613, 21.607], [7.345, 3.118, 19.466], [7.413, 6.574, 19.542], [4.171, 1.368, 23.619], [4.565, 6.315, 14.879], [3.029, 6.612, 23.195], [8.85, 6.584, 18.023], [4.615, 1.359, 18.25], [2.086, 6.586, 19.522], [3.557, 6.635, 18.115], [0.652, 4.944, 19.925], [5.806, 8.502, 19.964], [0.368, 4.867, 22.092], [0.75, 3.094, 18.075], [1.734, 8.365, 23.564], [5.215, 5.045, 16.339], [0.656, 8.365, 19.874], [8.28, 10.113, 23.196], [6.983, 1.368, 23.574], [9.857, 8.359, 18.29], [3.193, 8.387, 19.736], [4.173, 4.859, 23.614], [0.366, 8.367, 22.089], [5.615, 8.364, 22.095], [7.736, 5.155, 12.055], [5.864, 1.351, 19.82], [5.934, 4.797, 19.942], [8.469, 4.816, 19.772], [5.999, 9.885, 17.821], [2.643, 1.168, 14.837], [8.759, 3.151, 17.951], [0.04, 3.527, 13.416], [7.706, 9.642, 15.538], [8.803, 10.076, 18.065], [4.604, 8.01, 16.35], [8.366, 0.717, 14.946], [7.199, 1.872, 15.92], [7.379, 1.183, 13.354], [0.497, 9.978, 15.716], [3.186, 10.072, 14.099], [9.568, 4.6, 14.565], [0.87, 8.071, 12.522], [8.384, 8.351, 19.784], [3.565, 10.079, 17.977], [4.976, 9.806, 14.361], [7.929, 4.211, 15.046], [3.197, 1.325, 19.712], [4.636, 8.328, 18.353], [6.013, 8.843, 15.462], [4.623, 2.65, 15.527], [0.854, 6.636, 15.891], [9.879, 1.178, 16.182], [5.992, 6.76, 18.201], [6.076, 3.182, 17.828], [6.273, 3.504, 15.796]]}, "run_times": ["melt and quench of 2 cells with the learned potential PET-MAD, 64 runs (169 atoms): 2,321 to 8,262 s each on 4 vCPUs (AMD EPYC, Intel Xeon).", "r²SCAN relaxation, 128 runs (169 atoms): 108 to 1,834 s each on 16 vCPUs (AMD EPYC, Intel Xeon).", "HSE06 single point, 4 runs (169 atoms): 456 to 996 s each on 16 vCPUs (AMD EPYC, Intel Xeon)."]}